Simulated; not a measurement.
{"material": "Mg(0001) on VC(110) (rock salt structure)", "family": "metal films on conducting carbides and nitrides", "design": {"metal": "Mg(0001)", "substrate": "VC(110)"}, "interface": "Mg(0001) on VC(110) (rock salt structure)", "metal_structure": "hcp", "model": "A clean film on a clean face, at 0 K. It is strained to a common cell with at least six of its atoms to a layer, and never to a smaller one or a multiple of that, even where the two lattices match, so it usually meets the face at many different sites. The work of adhesion is the work to part them, or twice the metal's surface energy if that is less. The contact angle follows from it by the Young–Dupré equation.", "method": "r²SCAN+rVV10 with PAW, in the DFT code. The learned potential PET-MAD searched for the face's reconstruction and the film's placing, and DFT relaxed the lowest that it found, with the ceramic's lower half held and the film's outer layers rigid. There is no dipole correction. The film was laid on two reconstructions. The first is from a search of the face's smallest cell, and the second is the lowest that fits this cell from further searches, of larger cells too. The work is counted from the more stable interface, which is the first, to the lower of the two bare slabs and of the two free films. The structures, the distances and the work before the sides relax are that interface's. The ceramic's surface energy is that of the lowest reconstruction that PET-MAD found in short searches of the face's smallest cell and of larger ones, by r²SCAN+rVV10, with its own PAW datasets and a smooth cutoff centred on 390 eV. It was relaxed on the slab's top, and the underside's share was taken off, so that the value is for a slab with it on both faces. A longer search might lower it. Each material's crystal, the ceramic's surface energy and the metal's were calculated once beforehand, and aren't among this design's timed runs. The crystals are from the DFT code, and a surface energy whose method isn't given above is from the DFT code.", "check_against_measurements": {"summary": "The work of adhesion was compared with published wetting, mostly read at second hand (Samsonov 1980, Xiao 1996, Nicholas 1998, Frage 2002, and others). Nearly all is of liquid drops, whose works were divided by 0.78, the median ratio of the liquids' measured tensions to the calculated surface energies. Only six pairs on these crystals were scored, too few for a verdict. Changes between Ag, Cu, Co and Ni on TiN were 0.89 J/m² off, against 1.68 for predicting none. The one change of substrate was 2.7 J/m² off, against a single doubtful angle for Co on ZrN, so the least change is supported only for a change of metal. On TiN and TiC, Ag, Cu, Co and Sn came out 0.5 to 1.2 J/m² too high. Pairs that reacted in the laboratory or were disputed were left out, though some are allowed here, such as Co on TiC. The angle was not scored, and the height is unchecked. Those six are all on the rock salt structure. Two that were found later, Cu on Mo₂C and Ag on Ti₂SnC, were missed by 0.1 and 0.2 J/m². The second was calculated to wet fully, so its value is just twice silver's surface energy. The other structures are unchecked, as are films of Sb, Bi and compounds.", "properties": {"work of adhesion": {"bar": "missed, with an error in a change of 1.30 J/m² where at most 0.45 was allowed, on 4 independent changes where 8 were needed", "least_change_taken_as_resolved": "1.5 J/m²"}}}, "caution": "Some of these results are doubtful; see the notes after them.", "work_of_adhesion_J_per_m2": 1.33, "work_to_part_J_per_m2": 2.74, "work_to_part_before_sides_relax_J_per_m2": 3.57, "work_to_part_by_PET_MAD_J_per_m2": null, "given_back_as_sides_relax_J_per_m2": null, "contact_angle_degrees": 0, "metal_surface_energy_J_per_m2": 0.66, "ceramic_surface_energy_mean_of_both_faces_J_per_m2": 3.3, "first_layer_above_highest_ceramic_atom_angstrom": 1.8, "first_layer_to_nearest_ceramic_atom": {"Mg–C": {"least_angstrom": 2.14, "mean_angstrom": 2.47, "film_atoms": 11, "film_atoms_near_the_least": 8, "near_means_within_angstrom": 0.35}, "Mg–V": {"least_angstrom": 2.72, "mean_angstrom": 2.84, "film_atoms": 11, "film_atoms_near_the_least": 11, "near_means_within_angstrom": 0.35}}, "in_the_top_angstrom_of_a_cell_of_the_bare_face": "1 C and 1 V, for the reconstruction under the film", "area_angstrom2": 96.9, "film_principal_strains": [0.0343, -0.0301], "angle_as_laid_between_film_shortest_in_plane_bond_and_face_shortest_repeat_degrees": 13.3, "k_mesh": [3, 2, 1], "structure_relaxed_by_PET_MAD": {"cell_angstrom": [[0.0, 8.277, 0.0], [-11.705, 0.0, 0.0], [0.0, 0.0, 28.155]], "elements": ["C", "C", "C", "C", "C", "C", "C", "C", "V", "V", "V", "V", "V", "V", "V", "V", "C", "C", "C", "C", "C", "C", "C", "C", "V", "V", "V", "V", "V", "V", "V", "V", "C", "C", "C", "C", "C", "C", "C", "C", "V", "V", "V", "V", "V", "V", "V", "V", "C", "C", "C", "C", "C", "C", "C", "C", "V", "V", "V", "V", "V", "V", "V", "V", "C", "C", "C", "C", "C", "C", "C", "C", "V", "V", "V", "V", "V", "V", "V", "V", "C", "C", "C", "C", "C", "C", "C", "C", "V", "V", "V", "V", "V", "V", "V", "V", "Mg", "Mg", "Mg", "Mg", "Mg", "Mg", "Mg", "Mg", "Mg", "Mg", "Mg", "Mg", "Mg", "Mg", "Mg", "Mg", "Mg", "Mg", "Mg", "Mg", "Mg", "Mg", "Mg", "Mg", "Mg", "Mg", "Mg", "Mg", "Mg", "Mg", "Mg", "Mg", "Mg", "Mg", "Mg", "Mg", "Mg", "Mg", "Mg", "Mg", "Mg", "Mg", "Mg", "Mg"], "positions_angstrom": [[-8.777, 2.072, 5.5], [-8.777, 6.21, 5.5], [-5.851, 2.072, 5.5], [-5.851, 6.21, 5.5], [-2.925, 2.072, 5.5], [-2.925, 6.21, 5.5], [-11.703, 2.072, 5.5], [-11.703, 6.21, 5.5], [-8.777, 0.001, 5.727], [-8.777, 4.139, 5.727], [-5.851, 0.001, 5.727], [-5.851, 4.139, 5.727], [-2.925, 0.001, 5.727], [-2.925, 4.139, 5.727], [-11.704, 0.001, 5.727], [-11.704, 4.139, 5.727], [-7.315, 0.001, 6.979], [-7.315, 4.14, 6.979], [-4.389, 0.001, 6.979], [-4.389, 4.14, 6.979], [-1.462, 0.001, 6.979], [-1.462, 4.14, 6.979], [-10.241, 0.001, 6.979], [-10.241, 4.14, 6.979], [-7.314, 2.07, 6.954], [-7.314, 6.209, 6.954], [-4.388, 2.07, 6.954], [-4.388, 6.209, 6.954], [-1.462, 2.07, 6.954], [-1.462, 6.209, 6.954], [-10.24, 2.07, 6.954], [-10.24, 6.209, 6.954], [-8.779, 2.069, 8.469], [-8.779, 6.207, 8.469], [-5.852, 2.069, 8.469], [-5.852, 6.207, 8.469], [-2.926, 2.069, 8.469], [-2.926, 6.207, 8.469], [0.0, 2.069, 8.469], [0.0, 6.207, 8.469], [-8.779, 0.0, 8.469], [-8.779, 4.138, 8.469], [-5.852, 0.0, 8.469], [-5.852, 4.138, 8.469], [-2.926, 0.0, 8.469], [-2.926, 4.138, 8.469], [0.0, 0.0, 8.469], [0.0, 4.138, 8.469], [-7.318, -0.0, 9.928], [-7.314, 4.137, 9.93], [-4.389, 0.002, 9.927], [-4.385, 4.138, 9.931], [-1.461, -0.001, 9.93], [-1.464, 4.137, 9.937], [-10.243, -0.001, 9.931], [-10.243, 4.137, 9.937], [-7.317, 2.072, 9.914], [-7.318, 6.206, 9.921], [-4.386, 2.076, 9.919], [-4.392, 6.204, 9.922], [-1.462, 2.074, 9.925], [-1.464, 6.203, 9.917], [-10.244, 2.071, 9.916], [-10.243, 6.206, 9.917], [-8.785, 2.066, 11.401], [-8.771, 6.203, 11.409], [-5.843, 2.068, 11.41], [-5.86, 6.208, 11.401], [-2.909, 2.068, 11.415], [-2.943, 6.208, 11.409], [-11.704, 2.065, 11.421], [-11.705, 6.203, 11.404], [-8.782, -0.007, 11.454], [-8.774, 4.14, 11.45], [-5.858, 0.005, 11.431], [-5.844, 4.136, 11.451], [-2.926, -0.006, 11.439], [-2.93, 4.145, 11.474], [-11.703, -0.011, 11.453], [-11.716, 4.142, 11.464], [-7.316, 0.013, 12.922], [-7.273, 4.114, 12.934], [-4.403, 0.012, 12.914], [-4.402, 4.128, 12.946], [-1.48, -0.015, 12.93], [-1.492, 4.141, 12.972], [-10.241, -0.011, 12.954], [-10.236, 4.14, 12.935], [-7.322, 2.068, 12.673], [-7.298, 6.209, 12.696], [-4.363, 2.066, 12.69], [-4.426, 6.227, 12.698], [-1.455, 2.058, 12.699], [-1.478, 6.213, 12.679], [-10.238, 2.067, 12.674], [-10.237, 6.204, 12.68], [-5.866, 8.766, 14.482], [-6.028, 6.128, 15.246], [-5.798, 11.749, 14.566], [-10.4, 10.323, 15.383], [-8.738, 7.952, 14.55], [-8.7, 12.615, 14.488], [-13.596, 10.546, 15.383], [-11.755, 7.891, 14.523], [-11.707, 12.812, 14.514], [-14.706, 7.948, 14.524], [-14.736, 4.737, 14.549], [-8.19, 10.55, 17.315], [-7.222, 7.602, 17.505], [-6.161, 12.753, 17.598], [-11.625, 11.42, 17.66], [-10.391, 8.258, 17.503], [-9.377, 5.267, 17.352], [-14.739, 12.124, 17.576], [-13.552, 8.893, 17.635], [-12.6, 6.043, 17.209], [-4.962, 9.797, 17.295], [-15.755, 6.799, 17.425], [-6.886, 9.397, 20.092], [-5.822, 6.387, 20.092], [-4.758, 11.654, 20.092], [-10.079, 10.149, 20.092], [-9.015, 7.14, 20.092], [-7.951, 12.406, 20.092], [-13.271, 10.902, 20.092], [-12.207, 7.892, 20.092], [-11.143, 13.159, 20.092], [-15.399, 8.644, 20.092], [-14.335, 5.635, 20.092], [-8.305, 10.651, 22.655], [-7.241, 7.641, 22.655], [-6.177, 12.908, 22.655], [-11.497, 11.403, 22.655], [-10.433, 8.394, 22.655], [-9.369, 5.384, 22.655], [-14.69, 12.156, 22.655], [-13.626, 9.146, 22.655], [-12.562, 6.136, 22.655], [-5.113, 9.898, 22.655], [-15.754, 6.889, 22.655]]}, "structure_relaxed_by_DFT": {"cell_angstrom": [[0.0, 8.277, 0.0], [-11.705, 0.0, 0.0], [0.0, 0.0, 28.155]], "elements": ["C", "C", "C", "C", "C", "C", "C", "C", "V", "V", "V", "V", "V", "V", "V", "V", "C", "C", "C", "C", "C", "C", "C", "C", "V", "V", "V", "V", "V", "V", "V", "V", "C", "C", "C", "C", "C", "C", "C", "C", "V", "V", "V", "V", "V", "V", "V", "V", "C", "C", "C", "C", "C", "C", "C", "C", "V", "V", "V", "V", "V", "V", "V", "V", "C", "C", "C", "C", "C", "C", "C", "C", "V", "V", "V", "V", "V", "V", "V", "V", "C", "C", "C", "C", "C", "C", "C", "C", "V", "V", "V", "V", "V", "V", "V", "V", "Mg", "Mg", "Mg", "Mg", "Mg", "Mg", "Mg", "Mg", "Mg", "Mg", "Mg", "Mg", "Mg", "Mg", "Mg", "Mg", "Mg", "Mg", "Mg", "Mg", "Mg", "Mg", "Mg", "Mg", "Mg", "Mg", "Mg", "Mg", "Mg", "Mg", "Mg", "Mg", "Mg", "Mg", "Mg", "Mg", "Mg", "Mg", "Mg", "Mg", "Mg", "Mg", "Mg", "Mg"], "positions_angstrom": [[-8.777, 2.072, 5.5], [-8.777, 6.21, 5.5], [-5.851, 2.072, 5.5], [-5.851, 6.21, 5.5], [-2.925, 2.072, 5.5], [-2.925, 6.21, 5.5], [-11.703, 2.072, 5.5], [-11.703, 6.21, 5.5], [-8.777, 0.001, 5.727], [-8.777, 4.139, 5.727], [-5.851, 0.001, 5.727], [-5.851, 4.139, 5.727], [-2.925, 0.001, 5.727], [-2.925, 4.139, 5.727], [-11.704, 0.001, 5.727], [-11.704, 4.139, 5.727], [-7.315, 0.001, 6.979], [-7.315, 4.14, 6.979], [-4.389, 0.001, 6.979], [-4.389, 4.14, 6.979], [-1.462, 0.001, 6.979], [-1.462, 4.14, 6.979], [-10.241, 0.001, 6.979], [-10.241, 4.14, 6.979], [-7.314, 2.07, 6.954], [-7.314, 6.209, 6.954], [-4.388, 2.07, 6.954], [-4.388, 6.209, 6.954], [-1.462, 2.07, 6.954], [-1.462, 6.209, 6.954], [-10.24, 2.07, 6.954], [-10.24, 6.209, 6.954], [-8.779, 2.069, 8.469], [-8.779, 6.207, 8.469], [-5.852, 2.069, 8.469], [-5.852, 6.207, 8.469], [-2.926, 2.069, 8.469], [-2.926, 6.207, 8.469], [0.0, 2.069, 8.469], [0.0, 6.207, 8.469], [-8.779, 0.0, 8.469], [-8.779, 4.138, 8.469], [-5.852, 0.0, 8.469], [-5.852, 4.138, 8.469], [-2.926, 0.0, 8.469], [-2.926, 4.138, 8.469], [0.0, 0.0, 8.469], [0.0, 4.138, 8.469], [-7.318, 0.001, 9.913], [-7.314, 4.14, 9.915], [-4.39, 0.002, 9.912], [-4.385, 4.14, 9.917], [-1.46, -0.0, 9.916], [-1.462, 4.14, 9.922], [-10.243, -0.0, 9.915], [-10.243, 4.138, 9.919], [-7.314, 2.071, 9.919], [-7.315, 6.208, 9.923], [-4.39, 2.07, 9.922], [-4.388, 6.207, 9.926], [-1.463, 2.071, 9.919], [-1.462, 6.206, 9.925], [-10.242, 2.067, 9.919], [-10.243, 6.208, 9.923], [-8.785, 2.072, 11.385], [-8.772, 6.21, 11.397], [-5.848, 2.074, 11.407], [-5.856, 6.212, 11.393], [-2.914, 2.074, 11.39], [-2.939, 6.212, 11.406], [-11.703, 2.072, 11.401], [-11.702, 6.209, 11.398], [-8.777, -0.003, 11.419], [-8.775, 4.148, 11.414], [-5.854, 0.002, 11.404], [-5.846, 4.148, 11.418], [-2.928, -0.005, 11.412], [-2.927, 4.154, 11.437], [-11.702, -0.002, 11.419], [-11.705, 4.146, 11.428], [-7.321, 0.022, 12.918], [-7.272, 4.124, 12.921], [-4.4, 0.021, 12.91], [-4.396, 4.131, 12.94], [-1.479, -0.002, 12.924], [-1.486, 4.138, 12.966], [-10.235, -0.002, 12.949], [-10.229, 4.142, 12.932], [-7.328, 2.073, 12.668], [-7.301, 6.216, 12.679], [-4.364, 2.072, 12.678], [-4.419, 6.23, 12.689], [-1.461, 2.064, 12.664], [-1.469, 6.217, 12.68], [-10.236, 2.071, 12.661], [-10.234, 6.212, 12.674], [-5.872, 8.784, 14.493], [-6.004, 6.154, 15.262], [-5.8, 11.764, 14.578], [-10.253, 10.35, 15.388], [-8.733, 7.888, 14.578], [-8.678, 12.685, 14.505], [-13.448, 10.552, 15.364], [-11.747, 7.934, 14.545], [-11.686, 12.827, 14.534], [-14.706, 7.96, 14.554], [-14.731, 4.738, 14.582], [-8.161, 10.561, 17.392], [-7.226, 7.606, 17.523], [-6.145, 12.754, 17.594], [-11.597, 11.413, 17.651], [-10.404, 8.278, 17.509], [-9.374, 5.276, 17.374], [-14.72, 12.09, 17.569], [-13.575, 8.912, 17.64], [-12.613, 6.048, 17.238], [-4.972, 9.785, 17.327], [-15.745, 6.786, 17.45], [-6.894, 9.388, 20.065], [-5.83, 6.378, 20.065], [-4.766, 11.645, 20.065], [-10.086, 10.14, 20.065], [-9.022, 7.131, 20.065], [-7.958, 12.398, 20.065], [-13.278, 10.893, 20.065], [-12.214, 7.883, 20.065], [-11.15, 13.15, 20.065], [-15.407, 8.636, 20.065], [-14.343, 5.626, 20.065], [-8.313, 10.642, 22.628], [-7.249, 7.632, 22.628], [-6.185, 12.899, 22.628], [-11.505, 11.395, 22.628], [-10.441, 8.385, 22.628], [-9.377, 5.375, 22.628], [-14.697, 12.147, 22.628], [-13.633, 9.137, 22.628], [-12.569, 6.128, 22.628], [-5.121, 9.89, 22.628], [-15.761, 6.88, 22.628]]}, "work_of_adhesion_is_capped": "The calculated work to part is larger than the metal's own work of cohesion, so the work of adhesion is the latter. The work to part is the interface's, and a margin of under about 0.1 J/m² doesn't settle which would break first.", "notes_on_the_results": {"warnings": ["The first layer's atoms have moved sideways against one another by 0.8 Å in rms, so that layer has turned or rearranged under the rest of the film, and the results are for that structure.", "The film lies on a reconstruction that, when bare, is 0.29 J/m² above the other. The work to part assumes that the face has time to rebuild as it's bared, and would be 3.03 J/m² if it hadn't. A film that is laid cold may stay on the lower reconstruction, where it takes 1.82 J/m² to part.", "The face's reconstructions come from short searches, so the film or the bare face may prefer yet another."], "why_null": "work_to_part_by_PET_MAD_J_per_m2 and given_back_as_sides_relax_J_per_m2 weren't calculated for the slabs that give the work to part."}, "run_times": ["search of a film's placings with PET-MAD (140 atoms): 65 s on 16 vCPUs (AMD EPYC).", "r²SCAN+rVV10 relaxation of a slab, 5 runs (44 to 140 atoms): 30 to 413 s each on 16 vCPUs (AMD EPYC, Intel Xeon).", "r²SCAN+rVV10 single point of a bare slab, 2 runs (96 atoms): 25 to 72 s each on 16 vCPUs (AMD EPYC, Intel Xeon).", "r²SCAN+rVV10 single point of a bare film in the DFT code, 2 runs (44 atoms): 13 to 20 s each on 16 vCPUs (AMD EPYC, Intel Xeon).", "r²SCAN+rVV10 single point of a joined cell, 2 runs (140 atoms): 55 to 120 s each on 16 vCPUs (Intel Xeon).", "search of a film's placings with PET-MAD (140 atoms): 127 s on 16 vCPUs (Intel Xeon).", "r²SCAN+rVV10 relaxation of a joined cell (140 atoms): 431 s on 16 vCPUs (Intel Xeon).", "r²SCAN+rVV10 relaxation of a bare slab, 2 runs (96 atoms): 180 to 855 s each on 16 vCPUs (Intel Xeon).", "r²SCAN+rVV10 relaxation of a bare film in the DFT code, 2 runs (44 atoms): 95 to 171 s each on 16 vCPUs (Intel Xeon)."]}